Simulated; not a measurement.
{"formula": "C26H24N6O4", "space_group": "P-1", "property": "effective masses", "method": {"name": "r²SCAN+rVV10 without spin–orbit coupling or phonons, as the bare bands' conductivity masses, averaged over each edge's carriers at 300 K", "program": "The DFT code and BoltzTraP2 26.3.1"}, "notes": ["A carrier's mass is the harmonic mean over directions.", "The distance to the next band is the least at one k-point, among the states within 0.1 eV of the edge.", "A density-of-states mass gives the effective density of states at 300 K, and can lie under the conductivity mass where a band isn't parabolic.", "Values are capped at 50 mₑ. A heavier mass is only rough, and the interpolation's noise can make it far too light.", "Coordinates of k are in the reciprocal axes of the conventional cell.", "The remaining notes are on the crystal's structure and ground state.", "In a crystal of molecules, the gap in r²SCAN+rVV10 was typically 35 to 45% narrower than by G₀W₀ in our tests."], "caution": "Some of these results are doubtful; see the notes after them.", "structure": {"cell": {"a": 6.292, "b": 6.92, "c": 13.872, "alpha": 86.97, "beta": 99.3, "gamma": 113.12}, "sites": [["C", "2i", 0.1065, 0.309, 0.2943], ["C", "2i", 0.0761, 0.7354, 0.9034], ["C", "2i", 0.1384, 0.249, 0.1288], ["C", "2i", 0.1151, 0.6014, 0.5024], ["C", "2i", 0.1083, 0.6754, 0.7382], ["C", "2i", 0.2292, 0.2719, 0.2277], ["C", "2i", 0.1992, 0.6961, 0.8364], ["C", "2i", 0.2824, 0.2299, 0.7319], ["C", "2i", 0.3029, 0.8245, 0.1987], ["C", "2i", 0.3655, 0.2455, 0.8313], ["C", "2i", 0.3872, 0.8431, 0.2975], ["C", "2i", 0.4075, 0.1863, 0.6684], ["C", "2i", 0.4257, 0.779, 0.1337], ["H", "2i", 0.1793, 0.3294, 0.3712], ["H", "2i", 0.1227, 0.2519, 0.7035], ["H", "2i", 0.143, 0.8454, 0.1703], ["H", "2i", 0.2303, 0.219, 0.0753], ["H", "2i", 0.1913, 0.2246, 0.5462], ["H", "2i", 0.2046, 0.6461, 0.6865], ["H", "2i", 0.2586, 0.014, 0.5387], ["H", "2i", 0.2721, 0.2793, 0.8831], ["H", "2i", 0.2941, 0.8783, 0.349], ["H", "2i", 0.3961, 0.2612, 0.2532], ["H", "2i", 0.3643, 0.683, 0.8632], ["H", "2i", 0.4629, 0.2596, 0.5259], ["O", "2i", 0.0902, 0.7727, 0.4849], ["O", "2i", 0.3041, 0.5782, 0.5233], ["N", "2i", 0.1536, 0.7603, 0.0047], ["N", "2i", 0.3251, 0.1696, 0.5641], ["N", "2i", 0.3516, 0.7548, 0.0321]], "relaxed_in": "r²SCAN+rVV10", "starting_structure": "a measured one from the Crystallography Open Database"}, "values": {"electron_mass_mₑ": 13, "electron_masses_by_direction_mₑ": {"at 15° from [1−10]": 5.2, "at 9° from [110]": 26, "normal to the ab plane": "over 50"}, "electron_density_of_states_mass_mₑ": 8.8, "effective_density_of_conduction_states_at_300_K_per_cm3": 6.5e+20, "conduction_bottom_at": "Γ", "distance_to_the_next_conduction_band_eV": 0.09, "hole_mass_mₑ": 21, "hole_masses_by_direction_mₑ": {"at 9° from the normal to the bc plane": 9.6, "at 3° from b": 24, "normal to the ab plane": "over 50"}, "hole_density_of_states_mass_mₑ": 15, "effective_density_of_valence_states_at_300_K_per_cm3": 1.5e+21, "valence_top_at": "zone-boundary point k = (−0.5, 0.5, 0.5)", "distance_to_the_next_valence_band_eV": 0.02}, "ground_state": {"method": "r²SCAN+rVV10", "program": "dft", "energy_above_hull_meV_per_atom": 229, "magnetic_order": "none"}, "notes_on_the_results": {"notes": ["Electrons, whose edge lies at Γ: 5.18 mₑ at 15° from [1−10], 25.5 at 9° from [110] and 460 normal to the ab plane, with a harmonic mean of 12.8. Their density-of-states mass, with all bands and valleys, is 8.78 mₑ. At the edge's own wavevector, the next band lies 0.26 eV higher. Among the states within 0.1 eV of the edge, that vertical distance falls to about 0.09 eV.", "Holes, whose edge lies at the zone-boundary point k = (−0.5, 0.5, 0.5): 9.58 mₑ at 9° from the normal to the bc plane, 24.4 at 3° from b and 1600 normal to the ab plane, with a harmonic mean of 20.5. Their density-of-states mass, with all bands and valleys, is 15.0 mₑ. At the edge's own wavevector, the next band lies 0.06 eV lower. Among the states within 0.1 eV of the edge, that vertical distance falls to about 0.02 eV.", "HSE06 puts the conduction bottom at zone-boundary point k = (0, 0, 0.5), so the electrons' masses may differ from these.", "HSE06 puts the valence top at zone-boundary point k = (0, 0, 0.5), so the holes' masses may differ from these.", "The remaining notes are on the crystal's structure and ground state.", "Its volume ends 6% smaller than in the measured structure from which it began. The calculation leaves out thermal and zero-point expansion."], "on_the_method": {"known_error": "We have no test on crystals of molecules or on bands as narrow as its electrons' and holes', whose masses depend strongly on the functional, and whose real carriers often hop as small polarons."}}, "run_times": {"this_property": ["r²SCAN+rVV10 single point with band energies, 5 runs (60 atoms, 24 k-points): from 6 s (bands at 1 k-point) to 48 s (bands at 255 k-points) on 16 vCPUs, summing to 2.4 min.", "BoltzTraP2, band interpolation and Boltzmann transport (60 atoms, 5 bands, 277 irreducible k-points): 2 s on 4 vCPUs (Intel Xeon).", "Together these used 38 vCPU-minutes."]}}